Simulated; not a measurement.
{"series": "CHCC* → CHC* + C*, on the clean faces of conductors", "what_changes": "the face", "about": "These values are gathered from the members' own records, and the series may have further members that aren't given here. A pair of members is compared in the methods that have both. The methods disagree on it if two put it in opposite orders, each by more than any stated margin, and it's otherwise too close to tell if one is within that margin. Signs are counted likewise. A percentage is null where the mean size is within the margin. Agreement between methods doesn't show that they're right.", "quantities": [{"quantity": "the reaction's energy, in eV", "methods_and_checks": ["Plane-wave PAW DFT. rev-vdW-DF2 made the structures and vibrations, from starts that learned potentials proposed, and r²SCAN+rVV10, optB88-vdW and RPBE are single points on those structures. optB88-vdW is close kin to rev-vdW-DF2, so their agreement shows little, and RPBE has no dispersion, so it binds large fragments too weakly. A star marks what is adsorbed. Each fragment is alone in its cell on a clean face, where a film that grows is crowded and rough. Energies are electronic, with no zero-point energy unless they say so. Against 9 binding energies of H, O and small molecules on Ru, Rh and Ir, derived from measurements, the mean absolute error was 0.33 eV (29% of the mean size) in rev-vdW-DF2, 0.49 (43%) in r²SCAN+rVV10, 0.33 (29%) in optB88-vdW and 0.29 (25%) in RPBE. In rev-vdW-DF2, all of them were too strong. RPBE's error is mostly that of NH₃ and two alkanes, which it binds too weakly or not at all. In rev-vdW-DF2, 7 differences between them of over 0.2 eV (0.61 on average) were 25% off, and 100% had the right sign. So rev-vdW-DF2 missed our pass mark (0.2 eV and 25%, with differences under 50% off and 85% right in sign). Trends between faces are barely tested. No measured case had a halogen, a precursor or a large ligand, or was on Mo or a compound."], "members": [{"member": "Al₃Sc(111)", "note": "C* has an atom of C sunk below the slab's outer ones, and lies 0.60 eV in rev-vdW-DF2 under its lowest pose without that. Sites under a face weren't sought, so another face's or fragment's may have been missed.", "rev-vdW-DF2": 0.09, "r²SCAN+rVV10": 0.0, "optB88-vdW": 0.02, "RPBE": 0.44}, {"member": "HfN(100)", "rev-vdW-DF2": 1.14, "r²SCAN+rVV10": 1.13, "optB88-vdW": 1.16, "RPBE": 1.17}, {"member": "Ir(211)", "rev-vdW-DF2": -0.69, "r²SCAN+rVV10": -0.83, "optB88-vdW": -0.66, "RPBE": -0.62}, {"member": "Mo(111)", "rev-vdW-DF2": -0.22, "r²SCAN+rVV10": -0.22, "optB88-vdW": -0.15, "RPBE": -0.11}, {"member": "NiAl(100)", "rev-vdW-DF2": -0.13, "r²SCAN+rVV10": -0.17, "optB88-vdW": -0.11, "RPBE": 0.04}, {"member": "PtSi(011)", "rev-vdW-DF2": 1.38, "r²SCAN+rVV10": 1.37, "optB88-vdW": 1.39, "RPBE": 1.28}, {"member": "Ru(10-11)", "rev-vdW-DF2": -0.85, "r²SCAN+rVV10": -0.99, "optB88-vdW": -0.73, "RPBE": -0.79}], "agreement": {"margin": 0.05, "all methods but RPBE": {"on_each_member's_sign": {"agree": 6, "disagree": 0, "too_close_to_tell": 1}, "on_each_pair's_order": {"agree": 20, "disagree": 0, "too_close_to_tell": 1}}, "all methods": {"on_each_member's_sign": {"agree": 5, "disagree": 0, "too_close_to_tell": 2}, "on_each_pair's_order": {"agree": 20, "disagree": 0, "too_close_to_tell": 1}}, "r²SCAN+rVV10 against rev-vdW-DF2": {"on_each_member's_sign": {"agree": 6, "disagree": 0, "too_close_to_tell": 1}, "on_each_pair's_order": {"agree": 20, "disagree": 0, "too_close_to_tell": 1}, "mean_difference": -0.0614, "mean_absolute_difference_as_percent_of_the_mean_size": 9.6, "mean_absolute_difference_in_changes_between_members_as_percent_of_their_mean_size": 7.1}, "optB88-vdW against rev-vdW-DF2": {"on_each_member's_sign": {"agree": 6, "disagree": 0, "too_close_to_tell": 1}, "on_each_pair's_order": {"agree": 20, "disagree": 0, "too_close_to_tell": 1}, "mean_difference": 0.0286, "mean_absolute_difference_as_percent_of_the_mean_size": 7.6, "mean_absolute_difference_in_changes_between_members_as_percent_of_their_mean_size": 6.6}, "RPBE against rev-vdW-DF2": {"on_each_member's_sign": {"agree": 6, "disagree": 0, "too_close_to_tell": 1}, "on_each_pair's_order": {"agree": 21, "disagree": 0}, "mean_difference": 0.0986, "mean_absolute_difference_as_percent_of_the_mean_size": 19.8, "mean_absolute_difference_in_changes_between_members_as_percent_of_their_mean_size": 15.8}}}, {"quantity": "the barrier, as the rise from the reactants to the highest of them, the top and the products, in eV", "methods_and_checks": ["Plane-wave PAW DFT. rev-vdW-DF2 made the structures and vibrations, from starts that learned potentials proposed, and r²SCAN+rVV10, optB88-vdW and RPBE are single points on those structures. optB88-vdW is close kin to rev-vdW-DF2, so their agreement shows little, and RPBE has no dispersion, so it binds large fragments too weakly. A star marks what is adsorbed. Each fragment is alone in its cell on a clean face, where a film that grows is crowded and rough. Energies are electronic, with no zero-point energy unless they say so. Against 15 barriers of small molecules on Ru, Rh, Ir and NiAl, derived from measurements (three are those of functionals that match molecular beams, one of them RPBE), the mean absolute error was 0.41 eV (46% of the mean size) in rev-vdW-DF2, 0.50 (55%) in r²SCAN+rVV10, 0.35 (39%) in optB88-vdW and 0.16 (18%) in RPBE. On average rev-vdW-DF2 put the 7 from the gas 0.56 eV (77%) too low, the 5 splittings on the surface 0.29 eV (31%) too low and the 3 recombinations 0.28 eV (22%) too high. In rev-vdW-DF2, 29 differences between them of over 0.2 eV (0.87 on average) were 58% off, and 86% had the right sign. So rev-vdW-DF2 missed our pass mark (0.2 eV and 25%, with differences under 50% off and 85% right in sign). RPBE met it. Trends between faces are barely tested. No measured case had a halogen, a precursor or a large ligand, or was on Mo or a silicide."], "members": [{"member": "Al₃Sc(111)", "note": "C* has an atom of C sunk below the slab's outer ones, and lies 0.60 eV in rev-vdW-DF2 under its lowest pose without that. Sites under a face weren't sought, so another face's or fragment's may have been missed. ", "rev-vdW-DF2": 1.24, "r²SCAN+rVV10": 1.23, "optB88-vdW": 1.23, "RPBE": 1.59}, {"member": "HfN(100)", "rev-vdW-DF2": 2.0, "r²SCAN+rVV10": 2.06, "optB88-vdW": 2.03, "RPBE": 1.97}, {"member": "Ir(211)", "rev-vdW-DF2": 1.08, "r²SCAN+rVV10": 1.05, "optB88-vdW": 1.13, "RPBE": 1.25}, {"member": "Mo(111)", "rev-vdW-DF2": 1.13, "r²SCAN+rVV10": 1.21, "optB88-vdW": 1.08, "RPBE": 1.06}, {"member": "NiAl(100)", "rev-vdW-DF2": 2.08, "r²SCAN+rVV10": 2.17, "optB88-vdW": 2.12, "RPBE": 2.14}, {"member": "PtSi(011)", "note": "The top moves an atom of the slab by 0.86 Å, so it doesn't simply lie on the face as that was cut.", "rev-vdW-DF2": 2.47, "r²SCAN+rVV10": 2.61, "optB88-vdW": 2.5, "RPBE": 2.7}, {"member": "Ru(10-11)", "rev-vdW-DF2": 0.91, "r²SCAN+rVV10": 0.87, "optB88-vdW": 1.04, "RPBE": 0.96}], "agreement": {"margin": 0.05, "all methods but RPBE": {"on_each_member's_sign": {"agree": 7, "disagree": 0}, "on_each_pair's_order": {"agree": 18, "disagree": 0, "too_close_to_tell": 3}}, "all methods": {"on_each_member's_sign": {"agree": 7, "disagree": 0}, "on_each_pair's_order": {"agree": 18, "disagree": 1, "too_close_to_tell": 2}}, "r²SCAN+rVV10 against rev-vdW-DF2": {"on_each_member's_sign": {"agree": 7, "disagree": 0}, "on_each_pair's_order": {"agree": 19, "disagree": 0, "too_close_to_tell": 2}, "mean_difference": 0.0414, "mean_absolute_difference_as_percent_of_the_mean_size": 4.1, "mean_absolute_difference_in_changes_between_members_as_percent_of_their_mean_size": 11.5}, "optB88-vdW against rev-vdW-DF2": {"on_each_member's_sign": {"agree": 7, "disagree": 0}, "on_each_pair's_order": {"agree": 19, "disagree": 0, "too_close_to_tell": 2}, "mean_difference": 0.0314, "mean_absolute_difference_as_percent_of_the_mean_size": 3.1, "mean_absolute_difference_in_changes_between_members_as_percent_of_their_mean_size": 8.9}, "RPBE against rev-vdW-DF2": {"on_each_member's_sign": {"agree": 7, "disagree": 0}, "on_each_pair's_order": {"agree": 20, "disagree": 0, "too_close_to_tell": 1}, "mean_difference": 0.109, "mean_absolute_difference_as_percent_of_the_mean_size": 8.8, "mean_absolute_difference_in_changes_between_members_as_percent_of_their_mean_size": 25.2}}}]}